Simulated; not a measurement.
{"property": "capture of carriers at a defect's level", "host": "wurtzite AlN", "formula": "AlN", "space_group": "P6_3mc", "defect": "S on a site of N next to Zr on a site of Al", "symbol": "S_N–Zr_Al", "level": "(+2/+1)", "series": ["Capture at the levels of S_N–Zr_Al in wurtzite AlN", "Capture at the (+2/+1) level of S_N in wurtzite AlN, alone and with a neighbouring defect", "Capture at the (+2/+1) level of Zr_Al in wurtzite AlN, alone and with a neighbouring defect"], "method": "Every value is calculated by DFT, and not measured, in our plane-wave PAW DFT code. Each is under its method's name: the screened hybrid HSE06; DD-r²SCAN, which is r²SCAN with a share of 1/ε∞ = 0.236 of unscreened exact exchange; the middle-range hybrid HISS; or plain r²SCAN, whose gap is too narrow. The cell has 160 sites, on r²SCAN's lattice, with one mean-value k-point and smooth cutoffs centred on 480 eV (HSE06 and HISS) and 510 eV (DD-r²SCAN and r²SCAN). Each charge's start came from a search of many sites, shapes and spins in r²SCAN and HSE06, on an earlier build. HSE06 relaxed those starts. To find two states that a downhill path joins, one charge's structure is then given the other charge and relaxed. Each method relaxed both states at those spins, and followed each along the line through the minima, with closed shells kept unpolarised. Lower electronic states were searched for at both minima's structures, and not at the other points. The points take a looser SCF tolerance than the default, which moved a test's energy by under 0.2 meV. Where the carrier leaves its orbital on the defect, the difference of the two curves is extended as a straight line. Levels have Kumagai and Oba's correction (Phys. Rev. B 89, 195205), and count from that method's own band edges. The ions beyond the cell are added, as a second vibration that a point charge displaces, to the relaxation energies, Huang–Rhys factors, light, barriers and cross-sections. Cross-sections follow Alkauskas, Yan and Van de Walle (Phys. Rev. B 90, 075202), on each method's anharmonic curves. All take HSE06's electron–phonon coupling with the bands within 26 meV of the edge, uncorrected for the cell's charge, and a point charge's Sommerfeld factor at HSE06's harmonic mean mass. That analysis is by our own code. There is no spin–orbit coupling, dispersion term, vibrational entropy or narrowing of the gap by vibrations.", "lab_check": {"result": "This kind missed most of the marks that were set before it was compared with measurements. Only its levels passed. The figures are HSE06's, mostly for Si, Ge and GaN, and no gate oxide or silicon nitride was checked.", "levels": "Passed in HSE06 and DD-r²SCAN, and missed in the other two. 55 of 57 were found, and missed by 0.13 eV on average (10% of the gap), and by up to 0.67. DD-r²SCAN's missed by 0.13, HISS's by 0.18 and r²SCAN's by 0.28. Differences within a host missed by 0.14 eV, which is 90% of their mean size, though those over 0.2 eV had the right sign in 93% of pairs. The only three in oxides (Ga₂O₃ and ZnO) were all about 0.4 eV too shallow (34 to 71% of their depth). HSE06's gaps of GaN and AlN are 8% too narrow, and the other hybrids' 5 to 16% too wide. Oxides' gaps may be further off.", "relaxation_energies": "Missed. 20 were too large by 0.17 eV on average (53% of the measured mean), as an offset and not a factor, and the other hybrids' were larger still. In GaN about 0.07 eV of that comes from how the measured ones are defined. Changes within a host were good to 28%, and those over 0.1 eV had the right sign in 96% of pairs. Ten phonon energies were 37% too low, largely as they leave out the ions beyond the cell.", "light": "Missed. All 16 energies were too low, by 0.45 eV on average (17%; DD-r²SCAN's missed by 12% and HISS's by 11%) and by up to 1.3 in ZnO, though changes over 0.2 eV within a host all had the right sign. Ten widths in GaN were within 11% on average, but their order was unreliable.", "cross_sections": "Missed badly. 30 of 44 got a value. The 16 that release under three times their relaxation energy were off by a median factor of 10, and by up to 10⁵. The other 14 were off by a median factor of about 6,000, and by up to 10¹⁰ or more, nearly all too low, as were all 7 at attractive centres.", "barriers": "Missed. The cross-sections' own had a value for only 11, which missed by 0.02 eV on average, or as much as their size. Of the 16 classical barriers on the curves, 8 were under 0.1 eV, and the rest were 0.12 to 2.3 eV. So a high barrier or a small cross-section here doesn't show that the real capture is slow."}, "known_error": "A random sample, of 69 levels of 25 defects, was repeated in HSE06 in a cell about twice as large, at one k-point. In gaps over 2 eV the levels moved by 0.3% of the gap on average, the relaxation energies by 1.5% of their mean and the barriers by 5% of theirs. In narrower gaps those were 1.3%, 7% and 27%, the last mostly in a few cases. Cross-sections typically moved under twofold, but at worst by over 10⁵ (in Ge). By the later, fuller set of those repeats, about one in nine distances between the minima, and one in seven Huang–Rhys factors, moved by 10% or more. Searching 26 crossings in all coordinates changed their barriers by about 20% of their mean, and lowered 5 by over 0.1 eV. In a small cell, VASP's HSE06 repeated 172 sums of the two relaxation energies to 0.3% of their mean in the wider gaps, and to 0.5% in the narrower. In one more it ended in another electronic state, and was 55% higher. A barrier that rests on an extended curve is rough. Searching 61 defects again, with three times the random moves, found a lower state at 7 of their 183 stable charges (4%).", "definitions": "Q is the mass-weighted distance along the straight line from the higher charge's minimum (x = 0) to the lower's (x = 1). A charge's relaxation energy is its energy at the other's structure above its own minimum. Its phonon energy is from the cell's curvature along Q about that minimum, and its Huang–Rhys factor counts the phonons in its relaxation. A barrier on the curves is the least classical energy at which the two states meet, with the carrier at its band's edge. Tunnelling or a crossing off the line can make a real activation energy far lower, and a repulsive centre's field adds to it. Marcus's is (released − λ)²/4λ, for the mean relaxation energy λ, where the two are within twofold. A capture is inverted if it releases more than the final charge's relaxation energy. Light's energies are vertical ones, between the level and that band's edge. They're given where they lie in the gap and both charges keep the carrier on the defect, and don't show that it glows. A width is at half height, for a Gaussian. It takes one vibration along the line for all those in the cell, and so is narrower than they would give wherever soft and stiff ones both take part. A cross-section is for direct capture by many phonons alone, into one final structure, and is the coefficient over √(3kT/m), with the density-of-states mass. It leaves out capture through excited or hydrogen-like states, other vibrations, Auger capture and light, so a real one can be far larger. The carrier is taken to be in its band, though many oxides trap holes by themselves. A host's atom between the sites, with an empty site beside it, has sometimes just swung aside by about 1 Å, with its bonds whole. A small v is a vacancy.", "notes_with_values_in_HSE06_unless_they_name_another_method": ["Some of these results are doubtful; see the notes after them."], "band_gap_eV": {"HSE06": 5.59, "DD-r²SCAN": 6.65, "HISS": 6.62, "r²SCAN": 4.91}, "level_above_valence_band_eV": {"HSE06": 3.46, "DD-r²SCAN": 3.96, "HISS": 3.94, "r²SCAN": 2.93}, "distance_between_the_minima_u½Å": {"HSE06": 1.24, "DD-r²SCAN": 1.25, "HISS": 1.25, "r²SCAN": 1.22}, "longest_move_of_an_atom_Å": {"HSE06": 0.1, "DD-r²SCAN": 0.1, "HISS": 0.1, "r²SCAN": 0.1}, "part_of_each_relaxation_energy_from_ions_beyond_the_cell_eV": 0.2, "states": [{"charge": 2, "net_spin_μB": 0, "structure_in_HSE06": "One S lies on a 4-fold site of N, with 3 Al at 2.22 Å and 1 Zr at 2.46 Å. One Zr lies 0.59 Å from a 4-fold site of Al, with 4 N at 2.01 to 2.33 Å and 1 S at 2.46 Å. Those two atoms are 2.46 Å apart.", "relaxation_energy_eV": {"HSE06": 0.64, "DD-r²SCAN": 0.67, "HISS": 0.69, "r²SCAN": 0.62}, "phonon_energy_meV": {"HSE06": 50, "DD-r²SCAN": 51, "HISS": 53, "r²SCAN": 49}, "Huang_Rhys_factor": {"HSE06": 11.0, "DD-r²SCAN": 11.0, "HISS": 11.0, "r²SCAN": 10.0}}, {"charge": 1, "net_spin_μB": 1, "structure_in_HSE06": "One S lies on a 4-fold site of N, with 3 Al at 2.20 to 2.21 Å and 1 Zr at 2.44 Å. Those two atoms are 2.44 Å apart.", "relaxation_energy_eV": {"HSE06": 0.63, "DD-r²SCAN": 0.67, "HISS": 0.69, "r²SCAN": 0.61}, "phonon_energy_meV": {"HSE06": 48, "DD-r²SCAN": 50, "HISS": 51, "r²SCAN": 47}, "Huang_Rhys_factor": {"HSE06": 11.0, "DD-r²SCAN": 11.0, "HISS": 11.0, "r²SCAN": 10.0}}], "electron_capture": {"reaction": "S_N–Zr_Al(+2) + e⁻ → S_N–Zr_Al(+1)", "centre": "attractive", "energy_released_eV": {"HSE06": 2.13, "DD-r²SCAN": 2.69, "HISS": 2.68, "r²SCAN": 1.97}, "barrier_rests_on_an_extended_curve_in": "HSE06, DD-r²SCAN, HISS and r²SCAN", "Marcus's_barrier_eV": {"HSE06": 0.88, "DD-r²SCAN": 1.52, "HISS": 1.42, "r²SCAN": 0.75}, "emitted_light_eV": {"HSE06": 1.49, "DD-r²SCAN": 2.02, "HISS": 1.99, "r²SCAN": 1.36}, "its_width_at_0_K_eV": {"HSE06": 0.48, "DD-r²SCAN": 0.51, "HISS": 0.51, "r²SCAN": 0.48}, "absorbed_light_that_frees_the_carrier_eV": {"HSE06": 2.77, "DD-r²SCAN": 3.36, "HISS": 3.38, "r²SCAN": 2.59}, "doubts_on_the_cross_section": "In HSE06 the capture releases over three times its relaxation energy, where one vibration gives far too little, and other routes usually take over. An attractive centre often captures much faster through its hydrogen-like states.", "direct_multiphonon_cross_section_at_300_K_cm²": {"HSE06": 8.7e-21, "DD-r²SCAN": 4.6e-24, "HISS": 8.3e-24, "r²SCAN": 6.3e-20}, "its_range_among_the_hybrids_in_decades": 3.3, "in_HSE06": {"coupling_eV_per_u½Å": 0.011, "coupling_taken_at": "S_N–Zr_Al(+1)", "Sommerfeld_factor_at_300_K": 22.0, "coefficient_at_300_K_cm³_per_s": 1.9e-13, "cross_section_cm²": {"150 K": 7.1e-21, "450 K": 2.1e-20}, "its_activation_energy_near_300_K_eV": 0.04}}, "hole_capture": {"reaction": "S_N–Zr_Al(+1) + h⁺ → S_N–Zr_Al(+2)", "centre": "repulsive", "energy_released_eV": {"HSE06": 3.46, "DD-r²SCAN": 3.96, "HISS": 3.94, "r²SCAN": 2.93}, "barrier_on_the_curves_eV": {"HSE06": "over 2.5", "DD-r²SCAN": "over 2.5", "HISS": "over 2.5"}, "Marcus's_barrier_eV": {"HSE06": "over 2.5", "DD-r²SCAN": "over 2.5", "HISS": "over 2.5", "r²SCAN": 2.2}, "emitted_light_eV": {"HSE06": 2.83, "DD-r²SCAN": 3.29, "HISS": 3.24, "r²SCAN": 2.32}, "its_width_at_0_K_eV": {"HSE06": 0.49, "DD-r²SCAN": 0.5, "HISS": 0.51, "r²SCAN": 0.48}, "absorbed_light_that_frees_the_carrier_eV": {"HSE06": 4.1, "DD-r²SCAN": 4.63, "HISS": 4.63, "r²SCAN": 3.55}, "doubts_on_the_cross_section": "In HSE06 the capture releases over three times its relaxation energy, where one vibration gives far too little, and other routes usually take over. The coupling is that of one of several orbitals of nearly the same energy, so the carrier's own may differ.", "direct_multiphonon_cross_section_at_300_K_cm²": {"HSE06": "under 1e-24", "DD-r²SCAN": "under 1e-24", "HISS": "under 1e-24", "r²SCAN": "under 1e-24"}, "in_HSE06": {"coupling_eV_per_u½Å": 0.0096, "coupling_taken_at": "S_N–Zr_Al(+2)", "Sommerfeld_factor_at_300_K": 0.0011}}, "agreement_between_methods": {"the_level_lies": {"in the gap's upper half": "HSE06, DD-r²SCAN, HISS and r²SCAN"}, "the_lower_barrier_on_the_curves_is": {"the electron's": "HSE06, DD-r²SCAN, HISS and r²SCAN"}, "the_electron's_capture_is": {"inverted": "HSE06, DD-r²SCAN, HISS and r²SCAN"}, "the_hole's_capture_is": {"inverted": "HSE06, DD-r²SCAN, HISS and r²SCAN"}, "range_of_λ_among_the_hybrids_as_percent_of_its_mean": 9}, "atoms_in_HSE06": {"orbital_that_takes_the_carrier": "By Löwdin's projections at x = 0.5 and one k-point, which can make like atoms differ, it has 70% on Zr1 (mostly d), and 2% on the half of the atoms that is furthest from the defect.", "bonds_and_near_distances_that_change_most_Å_from_+2_to_+1": ["N1–Zr1 2.014 → 2.125", "N4–Zr1 2.325 → 2.416", "N4–Al6 2.040 → 1.975", "Al4–N1 1.925 → 1.876", "N1–Al5 1.890 → 1.853", "N2–Zr1 2.014 → 2.050"], "columns": "atom | place at x = 0, in Å from the defect's middle | move to x = 1, in Å | moments at x = 0 and 1, in μB | Bader charges likewise", "nearest_atoms": ["S1 | 0.00 0.00 1.23 | 0.00 0.00 0.01 | 0.00 0.07 | -1.59 -1.66", "Zr1 | 0.00 0.00 -1.23 | 0.07 -0.06 0.03 | 0.00 0.55 | 2.32 1.96", "N1 | -1.74 1.01 -1.33 | -0.01 0.01 0.00 | 0.00 0.04 | -2.24 -2.33", "N2 | 1.74 1.01 -1.33 | 0.04 0.06 -0.03 | 0.00 0.02 | -2.24 -2.31", "N3 | 0.00 -2.02 -1.33 | -0.02 -0.07 -0.03 | 0.00 0.01 | -2.24 -2.30", "Al1 | 1.81 1.05 1.95 | -0.01 -0.01 0.00 | 0.00 0.01 | 2.46 2.46", "Al2 | -1.81 1.06 1.96 | 0.01 -0.01 0.00 | 0.00 0.02 | 2.46 2.46", "Al3 | 0.00 -2.10 1.95 | 0.00 0.01 0.00 | 0.00 0.01 | 2.46 2.46", "N4 | 0.00 0.00 -3.55 | 0.00 0.00 -0.06 | 0.00 0.03 | -2.40 -2.45", "Al4 | -1.68 0.98 -3.25 | 0.03 -0.02 0.05 | 0.00 0.02 | 2.48 2.48", "Al5 | -1.60 2.77 -0.64 | 0.00 -0.03 0.00 | 0.00 0.01 | 2.49 2.49", "Al6 | 0.00 0.00 -5.59 | 0.00 0.00 0.01 | 0.00 0.00 | 2.48 2.48"]}, "curves_in_HSE06": {"columns": "x | Q in u½Å | the cell's energy in eV above its own minimum, of S_N–Zr_Al(+2) | of S_N–Zr_Al(+1). Brackets mark a point that the curve leaves out, as one charge's electrons are changing their state there or before it, and a dash one that wasn't obtained.", "points": ["-2.26 | -2.81 | 2.614 | –", "-1.68 | -2.10 | 1.412 | –", "-1.12 | -1.40 | 0.611 | –", "-0.56 | -0.69 | 0.146 | (0.871)", "0.00 | 0.00 | 0.000 | 0.435", "0.25 | 0.31 | 0.028 | 0.244", "0.50 | 0.62 | 0.112 | 0.108", "0.75 | 0.93 | 0.249 | 0.027", "1.00 | 1.24 | 0.438 | 0.000", "1.57 | 1.95 | 1.056 | 0.137", "2.20 | 2.73 | 2.014 | 0.595", "2.85 | 3.54 | 3.295 | 1.395", "3.53 | 4.40 | 4.957 | 2.596"]}, "host_crystal": {"primitive_cell_Å": ["3.1071 0.0000 0.0000", "-1.5536 2.6908 0.0000", "0.0000 0.0000 4.9789"], "supercell_matrix": [[-4, 0, 0], [1, -2, 2], [2, 5, 0]], "nearest_image_Å": 12.4, "means_over_directions_in_r²SCAN": {"optical_permittivity": 4.24, "static_permittivity": 8.23, "mean_longitudinal_optical_phonon_meV": 113}, "masses_of_one_band_and_valley_in_HSE06": {"electron": {"density_of_states": 0.3, "harmonic_mean": 0.3}, "hole": {"density_of_states": 1.6, "harmonic_mean": 0.64}}}, "notes_on_the_results": {"notes_with_values_in_HSE06_unless_they_name_another_method": ["In the search for starts this pair at +2 lay above its separated parts at every Fermi level, so there it isn't bound, and would last only while they can't move."]}, "run_times": ["HSE06 relaxation and search for lower electronic states in our DFT code, 3 runs (160 atoms): 16 to 55 s each on one H100.", "HSE06 in our DFT code: both charges' relaxations, the points of both curves, and the searches for lower electronic states (160 atoms): 134 s on one H100.", "HSE06 relaxation of the perfect supercell, and band edges in the primitive cell, in our DFT code (160 atoms): 16 s on one H200.", "HSE06 electron–phonon couplings with the band edges in our DFT code (160 atoms): 89 s on one H100.", "DD-r²SCAN in our DFT code: both charges' relaxations, the points of both curves, and the searches for lower electronic states (160 atoms): 193 s on one H100.", "DD-r²SCAN relaxation of the perfect supercell, and band edges in the primitive cell, in our DFT code (160 atoms): 17 s on one H200.", "HISS in our DFT code: both charges' relaxations, the points of both curves, and the searches for lower electronic states (160 atoms): 262 s on one H100.", "HISS relaxation of the perfect supercell, and band edges in the primitive cell, in our DFT code (160 atoms): 34 s on one H200.", "r²SCAN in our DFT code: both charges' relaxations, the points of both curves, and the searches for lower electronic states (160 atoms): 411 s on 32 vCPUs (Intel Xeon 6975P-C).", "r²SCAN relaxation of the perfect supercell, and band edges in the primitive cell, in our DFT code (160 atoms): 12 s on one H200."]}